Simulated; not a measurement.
{"formula": "Y2CoMnO6", "space_group": "P2_1/c", "property": "orbital make-up of the electronic states", "method": {"name": "r²SCAN+U (U = 2.3 eV on Co and 1.7 eV on Mn), with Löwdin's projections of the states", "program": "our DFT code", "known_error": "In our tests on eleven compounds of Cr to Ni, VASP's U, which acts on other orbitals than our DFT code's, gave the d states 1 to 9 points more of the valence edge, in one made the lowest empty state another band's, and moved the d states' centre up by up to 0.4 eV and the anion's p down by up to 0.6 in the five where those were compared, while another choice of orbitals often changes a share by 10 to 60% of itself."}, "notes": ["Our DFT code projects the states on free atoms' orbitals, made orthogonal by Löwdin's method, and our own script averages over energy, so counts and shares are approximate.", "A shell's centre is the mean energy of the middle 80% of its filled states, over all its element's atoms, and its marks are the means around their 10% and 90% points. Its count includes its share of the bonds, so a formally empty shell has one too.", "What a shell has below the lowest energy that is counted, as in the 2s bands of N, O and F, is left out, so its count can be short.", "Energies are from the valence-band top, and states are counted down to −12 eV. A shell may have gaps between its marks, so its centre is a mean and needn't be a level. Weight in a distant band can pull a mark far out, and the centre too.", "The U lowers the filled states of the shell that it acts on and raises the empty ones, so these figures depend on its size.", "The shares of the highest filled and the lowest empty state are means over any states that are degenerate with them. Those within 0.3 eV can differ, since a flatter band nearby can outweigh that state.", "The rest of the states lies in shells that aren't named, such as most elements' outer s, or in no orbital, as between the atoms. Most metals' empty p shells aren't projected on, so their neighbours' counts and shares take in part of that weight.", "The d shell of Y is wide enough to take in part of the neighbours' states, so its weight in the filled states can be too high.", "The remaining notes are on the crystal's structure and ground state.", "In our tests on oxides, the gap in r²SCAN with a U missed measured ones by 0.5 eV on average, and was about as often too wide as too narrow.", "r²SCAN+U can choose the wrong magnetic order, or give one to a crystal that really has none."], "caution": "The crystal's structure or ground state is in some doubt; see the notes after the results.", "structure": {"cell": {"a": 5.243, "b": 5.577, "c": 9.138, "beta": 124.7}, "sites": [["Y", "4e", 0.2293, 0.0717, 0.749], ["Co", "2a", 0, 0, 0], ["Mn", "2d", 0.5, 0, 0.5], ["O", "4e", 0.1517, 0.1861, 0.4482], ["O", "4e", 0.2614, 0.7096, 0.4416], ["O", "4e", 0.368, 0.0378, 0.2592]], "relaxed_in": "r²SCAN+U (U = 2.3 eV on Co and 1.7 eV on Mn)", "starting_structure": "a calculated one from the Materials Project"}, "values": {"filled_shells": {"Y 4d": {"electrons_per_atom": 1.2, "centre_eV": -3.47, "lower_mark_eV": -5.5, "upper_mark_eV": -1.6}, "Co 3d": {"electrons_per_atom": 7.1, "centre_eV": -2.7, "lower_mark_eV": -5.4, "upper_mark_eV": -0.3}, "Mn 3d": {"electrons_per_atom": 4.8, "centre_eV": -4.22, "lower_mark_eV": -5.9, "upper_mark_eV": -1.4}, "O 2p": {"electrons_per_atom": 5.0, "centre_eV": -2.95, "lower_mark_eV": -5.3, "upper_mark_eV": -1.0}}, "shares_within_0.3_eV_of_the_valence_band_top_percent": {"Co 3d": 47, "O 2p": 47, "Mn 3d": 2, "Y 4d": 2, "the rest": 2}, "shares_within_0.3_eV_of_the_conduction_band_bottom_percent": {"Mn 3d": 49, "O 2p": 37, "Y 4d": 4, "Co 3d": 1, "the rest": 9}, "shares_of_the_highest_filled_state_percent": {"O 2p": 67, "Co 3d": 29, "Y 4d": 1, "the rest": 3}, "shares_of_the_lowest_empty_state_percent": {"Mn 3d": 49, "O 2p": 34, "Y 4d": 4, "Co 3d": 1, "the rest": 12}, "other_spins_edge_below_the_valence_band_top_eV": 0.02, "other_spins_edge_above_the_conduction_band_bottom_eV": 0.88, "top_and_bottom_have_opposite_spins": false}, "ground_state": {"method": "r²SCAN+U", "program": "our DFT code", "energy_above_hull_meV_per_atom": 0, "magnetic_order": "ferromagnetic"}, "notes_on_the_results": {"notes": ["The remaining notes are on the crystal's structure and ground state.", "The electrons with a U may settle in several states, and this is the lowest that a search found in this cell."]}, "run_times": {"this_property": ["Our DFT code, r²SCAN+U single point with density of states (20 atoms, 100 k-points, 880-point k-mesh for the density of states, spin-polarised): 2.1 min on 16 vCPUs (Intel Xeon)."]}}